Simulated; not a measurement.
{"formula": "ZrSiO4", "space_group": "I4_1/amd", "property": "relaxed structure and ground state", "method": {"name": "BLYP", "program": "dft", "in_general": "The crystal is relaxed with density functional theory in a plane-wave PAW code, using BLYP, a GGA functional, with spin. DFT starts from a learned potential's guess (PET-MAD or PET-OMat) where that lies near the starting structure, and from the starting structure too where the guess goes far. A few collinear magnetic orders are tried wherever a moment survives, and the relaxation keeps the starting symmetry unless such an order lowers it. All this is at 0 K, for perfectly ordered crystals, without zero-point energy, spin–orbit coupling, a Hubbard U or long-range dispersion forces."}, "values": {"volume_Å3_per_atom": 11.44, "density_g_per_cm3": 4.44, "formation_energy_eV_per_atom": -3.218, "band_gap_eV": 4.48, "least_direct_gap_eV": 4.65, "magnetic_order": "none"}, "structure": {"origin_choice": 2, "cell": {"a": 6.724, "c": 6.07}, "sites": [["Zr", "4a", 0, 0.75, 0.125], ["Si", "4b", 0, 0.25, 0.375], ["O", "16h", 0, 0.0669, 0.1956]], "relaxed_in": "BLYP", "starting_structure": "a measured one from the Crystallography Open Database", "before_relaxation": {"space_group": "I4_1/amd", "origin_choice": 2, "cell": {"a": 6.614, "c": 5.985}, "sites": [["Zr", "4a", 0, 0.75, 0.125], ["Si", "4b", 0, 0.25, 0.375], ["O", "16h", 0, 0.0658, 0.1954]]}}, "measured": ["Measured at an unlisted temperature: a = 6.604 Å and c = 5.978 Å (Kolesov et al., European Journal of Mineralogy, 2001; COD 9005518). The relaxed volume is 5.3% larger. In the measured cell, the relaxed fractional coordinates put every atom within 0.01 Å of its measured place.", "The calculation began from the structure of COD 9002555 (Finch et al., American Mineralogist 86, 681, 2001)."], "notes_on_the_results": {"notes": ["Relaxed ZrSiO₄: space group I4_1/amd, 12 atoms in the primitive cell, 11.44 Å³ per atom, 4.44 g/cm³", "Neighbours: Zr has 8 O (4 at 2.17 and 4 at 2.30 Å). Si has 4 O at 1.64 Å [SiO₄ tetrahedron, angles 97 to 116°]. O has 1 Si at 1.64 Å and 2 Zr at 2.17 and 2.30 Å. The shortest Zr–Si distance is 3.04 Å, Zr–Zr 3.69 Å and Si–Si 3.69 Å.", "Formation energy: −3.218 eV per atom, from hcp Zr (space group P6_3/mmc), Si (space group Fd-3m) and O₂ molecules.", "Magnetism: no moments survive from a start with parallel spins.", "Band gap (BLYP): 4.48 eV, indirect, from Γ to a point near k = (0.44, 0.39, 0.47). The least direct gap is 4.65 eV, at Γ. Here k is in the reciprocal axes of the conventional cell."]}, "run_times": {"this_calculation": ["BLYP single point, 2 runs (12 atoms): 3 s (256 k-points) and 5 s (4×4×4 k-mesh, spin-polarised) on 4 vCPUs (Intel Xeon).", "BLYP relaxation (12 atoms, 4×4×4 k-mesh, 9 steps): 41 s on 4 vCPUs (Intel Xeon).", "BLYP single point with band energies, 3 runs (12 atoms, 4×4×4 k-mesh): from 2 s (bands at 11 k-points) to 4 s (bands at 51 k-points) on 4 vCPUs (Intel Xeon), summing to 8 s.", "Together these used 3.8 vCPU-minutes."]}}